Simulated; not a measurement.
{"formula": "CeSe2Br2", "space_group": "C2/m", "property": "lattice thermal conductivity", "of": {"temperature_K": 600}, "method": {"name": "the phonons' Boltzmann equation with three-phonon, four-phonon and isotope scattering, and wave-like tunnelling between branches, on forces from r²SCAN+rVV10", "program": "The DFT code, phono3py 4.13 and FourPhonon 1.3, with our own scripts for the force constants", "known_error": "In our tests near 300 K, some in PBEsol, crystals that were too anharmonic for this method or had imaginary modes came out at 0.3 to 4 times the measured value."}, "notes": ["The crystal is taken as perfectly ordered, and any mixing of its elements on one kind of site, as in a solid solution, would usually lower the conductivity, and greatly if their masses differ widely.", "An element's sites are numbered in the order in which the structure lists them.", "Wavevectors q are in the reciprocal axes of the conventional cell.", "The remaining notes are on the crystal's structure and ground state.", "r²SCAN leaves the 4f electron of trivalent Ce at the Fermi level, which can make an insulator a metal. A partly filled 4f shell has several states in r²SCAN, and a calculation can end in one that is up to 0.1 eV per atom above the lowest."], "caution": "Some of these results are doubtful; see the notes after them.", "values": {"conductivity_W_per_m_K": null}, "structure": {"cell": {"a": 7.098, "b": 13.341, "c": 7.102, "beta": 112.45}, "sites": [["Ce", "4g", 0, 0.148, 0], ["Se", "4i", 0.1406, 0, 0.333], ["Se", "4i", 0.3317, 0, 0.1321], ["Br", "8j", 0.2716, 0.2973, 0.253]], "relaxed_in": "r²SCAN+rVV10", "starting_structure": "a calculated one from the Alexandria database"}, "ground_state": {"method": "r²SCAN+rVV10", "program": "dft", "energy_above_hull_meV_per_atom": 66, "magnetic_order": "none"}, "notes_on_the_results": {"notes": ["The conductivity isn't settled, since at 600 K the calculated widths of its phonons are on average 9.7% of their frequencies, and we trust this perturbation theory only up to 8%. Without four-phonon scattering, whose calculated rates are unsure once they are so high, the mean width would be 4.8%. The fitted force constants give no imaginary phonon.", "Much of the heat would pass by tunnelling between modes, which this method overestimates in a crystal of weakly bound layers, chains or molecules. The solution itself came to 0.44 W/(m K), as a mean over directions. That and the figures below may be far off, and count as no values. In our tests, crystals that were too anharmonic mostly came out at 0.4 to 0.9 times their measured conductivities, but CuI at 4 times. The force constants were fitted to the forces in 142 randomly displaced supercells, with Born charges found by perturbation theory with r²SCAN.", "By direction, the solution came to 0.47 W/(m K) along a, 0.61 along b and 0.33 along c, and its principal values are 0.23, 0.49 and 0.61. The lowest lies 15° from the normal to a and b. The lowest isn't settled, since much of it is tunnelling between modes, which this method overestimates across weakly bound layers or chains.", "The heat capacity is 1.32 MJ/(m³ K). In displacements as large as classical thermal motion's, the cubic forces are 30% of the harmonic ones. The strongest bonds set that figure, which says little of a loosely held atom. Over all the modes, most of which carry little heat, the phonons' widths are on average 9.7% of their frequencies, and would be 4.8% without four-phonon scattering. Four-phonon collisions make 30% of the scattering of those that carry the heat.", "Half of the heat is carried by phonons below 20 cm⁻¹, and nine tenths below 85, in a spectrum that reaches 316 and whose widest gap runs from 201 to 308. Half is carried by free paths of over 7.8 nm, in modes that hold 0.90% of the heat capacity. Half is carried by phonons that are faster than 1.3 km/s, and half by those that live longer than 5.8 ps. These medians follow whichever modes still carry the heat, so more scattering can raise them.", "By frequency, in steps of 20 cm⁻¹ from zero, the shares of the heat are 48, 29, 9, 4, 2, 0, 1 and 3%, with 4% above 160. By branch, counted from the lowest at each wavevector, the first 6 carry 22, 28, 23, 5, 4 and 2%, and the other 24 together 16%.", "These are the 8 modes with the largest shares of the heat on this mesh of 990 wavevectors, each with its number of equivalent wavevectors, its frequency, speed and lifetime, and their joint share: branch 3 at q = (0, 1/5, 0), ×2, 15 cm⁻¹, 2.9 km/s, 25 ps, 3.6%; branch 3 at q = (1/11, 0, 0), ×2, 11 cm⁻¹, 2.5 km/s, 30 ps, 2.7%; branch 3 at q = (1/11, 1/5, 0), ×4, 19 cm⁻¹, 2.8 km/s, 9.7 ps, 2.1%; branch 3 at q = (1/11, 1/5, −1/9), ×4, 20 cm⁻¹, 2.7 km/s, 9.0 ps, 1.9%; branch 3 at q = (1/11, 0, −1/9), ×2, 13 cm⁻¹, 2.3 km/s, 20 ps, 1.8%; branch 2 at q = (1/11, 0, 0), ×2, 8 cm⁻¹, 1.7 km/s, 44 ps, 1.8%; branch 3 at q = (0, 1/5, 1/9), ×4, 18 cm⁻¹, 2.4 km/s, 10 ps, 1.7%; branch 3 at q = (0, 0, 1/9), ×2, 12 cm⁻¹, 2.1 km/s, 20 ps, 1.5%. The modes nearest Γ also stand for the longer waves that the mesh misses, so their shares, and those of the lowest frequencies, depend on the mesh. The four-phonon rates are sampled at random, so the lifetime and share of a mode that is scattered mostly that way can be far off.", "It would be 40% higher without four-phonon scattering, the same with one isotope of each element, and the same by relaxation times, which treat every collision as resisting the flow. Tunnelling between modes gives 33% of it, or 0.15 W/(m K), which is left out of the shares of the heat above. Our own correction for the longest sound waves, which phono3py's mesh samples poorly, gives 8% of the conductivity. In grains of 100 nm, whose walls scatter every phonon, it is 0.40 W/(m K), or 91% as much. That includes 0.15 W/(m K) of tunnelling, which was calculated again with the walls' scattering added to the modes' widths. Of the heat in those grains, tunnelling aside, half is carried below 23 cm⁻¹ and nine tenths below 101, and the lowest three branches carry 70%. Tunnelling isn't calculated again for the mean values without four-phonon scattering and with one isotope of each element, but is held at 0.15 W/(m K).", "By the fitted force constants, the lowest optical mode at Γ is 34 cm⁻¹, with 85% of its kinetic energy on Se (44% on Se2 and 42% on Se1) and 15% on Br; and the lowest mode of the waves that double the cell, at q = (0, 0, 1/2), is 16 cm⁻¹, moving the atoms mostly along a, with 41% of its kinetic energy on Se (22% on Se1 and 19% on Se2), 31% on Ce and 28% on Br. Under 40 cm⁻¹ the fit can be off by tens of cm⁻¹, and can hide a weak instability. A mode can be low because its atoms are heavy, so these shares needn't show which atom is held most loosely.", "At 600 K its phonons are strongly damped. Heat then also shifts their frequencies, which is left out, and can change the value by a third or more.", "A separate calculation of its harmonic spectrum, by frozen waves, found no imaginary mode at its own wavevectors.", "The remaining notes are on the crystal's structure and ground state.", "The crystal's relaxation moved far from the starting structure.", "At its size, the gap in r²SCAN+rVV10 is typically 20 to 40% too narrow, by our tests, and can be under half the real one.", "Its Ce comes out tetravalent, with no moment, which is doubtful in a compound without N, O, F or Cl: in our tests Ce was trivalent in all 30 such compounds that had a gap and a measured structure, though most of their formulas ask for that. So the real crystal, if it exists, may have moments on Ce, and then a narrower gap or none, whatever the method's usual error."]}, "run_times": {"this_property": ["Drawing of randomly displaced supercells: 1 s on 4 vCPUs (AMD EPYC).", "r²SCAN+rVV10 single point, 146 runs: from 5 s (30 atoms, 2×2×2 k-mesh) to 77 s (50 atoms, 9 k-points) on 16 vCPUs, summing to 35 min.", "r²SCAN DFPT permittivity and Born charges with their ground state (10 atoms, 135 k-points, 240-point k-mesh for the field's response in a reduced basis, 768-point k-mesh for the sum of the electric susceptibility): 12 min on 16 vCPUs (Intel Xeon).", "phono3py and FourPhonon, phonon Boltzmann transport with three-phonon scattering and randomly sampled four-phonon processes, after a fit of force constants to given forces (10 atoms, 990 three-phonon q-points): 4.6 min on 16 vCPUs (AMD EPYC).", "Together these used 14 vCPU-hours."]}}